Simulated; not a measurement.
{"formula": "Cs2ZnTe2", "space_group": "Ibam", "property": "electric field gradients and quadrupole couplings", "method": {"name": "r²SCAN+rVV10", "program": "dft", "known_error": "In our tests on 74 crystals, 83 quadrupole couplings of various elements lay typically 10% from the measured ones, and within 25% four times in five, though small ones can be far off."}, "notes": ["The gradients are for atoms at rest. Vzz is the tensor's principal value of largest size. A coupling is the size of eQVzz/h, for the isotope's tabulated quadrupole moment Q (Stone, IAEA, INDC(NDS)-0833, 2021).", "Spin–orbit coupling is left out, which can move the gradients at and beside Te. In our tests it moved some heavy elements' by next to nothing, and Bi's in Bi₂Se₃ by over half.", "The remaining notes are on the crystal's structure and ground state.", "The gap in r²SCAN+rVV10 is typically 20 to 30% too narrow, by our tests.", "With spin–orbit coupling a gap in r²SCAN+rVV10 is usually too narrow, so it needn't be nearer the real one than the gap without."], "caution": "Some of these results are doubtful; see the notes after them.", "values": {"sites": {"Cs": {"Vzz_1e21_V_per_m2": -3.79, "asymmetry": 0.89, "isotope": "133Cs", "quadrupole_coupling_size_MHz": 0.314, "highest_NQR_line_MHz": 0.062}, "Zn": {"Vzz_1e21_V_per_m2": 0.84, "asymmetry": 1.0, "isotope": "67Zn", "quadrupole_coupling_size_MHz": 2.47, "highest_NQR_line_MHz": 0.654}, "Te": {"Vzz_1e21_V_per_m2": -21.3, "asymmetry": 0.29}}}, "structure": {"cell": {"a": 7.78, "b": 15.141, "c": 7.114}, "sites": [["Cs", "8j", 0.1755, 0.3558, 0], ["Zn", "4a", 0, 0, 0.25], ["Te", "8j", 0.1779, 0.0983, 0]], "relaxed_in": "r²SCAN+rVV10", "starting_structure": "a calculated one, made by putting other elements into a structure from the Materials Project or the Crystallography Open Database and relaxing it with the learned potential PET-OMat"}, "ground_state": {"method": "r²SCAN+rVV10", "program": "dft", "energy_above_hull_meV_per_atom": 0, "magnetic_order": "none"}, "notes_on_the_results": {"notes": ["Where the asymmetry is near 1, Vzz's sign and axis say little."]}, "run_times": {"this_property": ["r²SCAN+rVV10 single point with electric field gradients (10 atoms, 96 k-points): 50 s on 4 vCPUs (Intel Xeon)."]}}